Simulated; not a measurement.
{"formula": "Sr4As2O", "space_group": "I4/mmm", "property": "point defect", "of": {"defect": "S on As's site"}, "method": {"name": "HSE06 supercell at one k-point, with the atoms held where r²SCAN+rVV10 left them after a search in PBEsol, and corrected for its size", "program": "VASP 6.6.1, with our DFT code for the band gap and the permittivities, and pydefect 0.10.1 for the correction"}, "notes": ["Charges from +1 to −1 were calculated, in a supercell of 56 atoms whose images lie 9.7 Å apart. There, at one mean-value k-point, away from Γ, VASP relaxed eleven defect structures with PBEsol, and then, with r²SCAN+rVV10, the best at each charge that the defect held. A relaxation stops, often at its first step in the second functional, once it is predicted to gain under 4 meV more in the first or 8 meV in the second, and that gain is counted. One that runs out of steps may have up to 50 meV left. The size correction (after Kumagai and Oba) uses a static permittivity of 25 to 44 by axis.", "Only the nearest neighbours are listed, so longer bonds may be left out.", "A shallow level's depth isn't the hybrid's own, since the model takes its mass and permittivity from the study in r²SCAN.", "The remaining notes are on the crystal's structure and ground state.", "The gap in r²SCAN+rVV10 is typically 20 to 30% too narrow, by our tests."], "caution": "Some of these results are doubtful; see the notes after them.", "structure": {"cell": {"a": 4.827, "c": 16.284}, "sites": [["Sr", "4c", 0, 0.5, 0], ["Sr", "4e", 0, 0, 0.1731], ["As", "4e", 0, 0, 0.364], ["O", "2a", 0, 0, 0]], "relaxed_in": "r²SCAN+rVV10", "starting_structure": "a calculated one from the Materials Project"}, "values": {"host_band_gap_eV": 1.83, "stable_charges": [1, 0], "transition_levels": [{"charges": "+1/0", "above_valence_band_eV": 1.83, "below_conduction_band_eV": 0.0, "kind": "shallow donor"}]}, "ground_state": {"method": "r²SCAN+rVV10", "program": "our DFT code", "energy_above_hull_meV_per_atom": 0, "magnetic_order": "none"}, "notes_on_the_results": {"notes": ["VASP then ran HSE06 on two of the defect's structures and on the perfect cell, with the atoms held. Those are the states that were stable in r²SCAN or might become so, and the hybrid hasn't tested any other charge. The valence-band top is the perfect cell's highest level, moved by r²SCAN's step from its k-point to the true top, and the gap of 1.8 eV is HSE06's by our DFT code.", "As the Fermi level rises through the gap, the defect's charge goes from +1 to 0. (+1/0) is shallow: no deeper state of its electron was found, and a hydrogen-like model with a calculated band mass of 0.3 free-electron masses binds it by under 0.01 eV. No negative state was found to be stable in the gap.", "Counting from the valence-band top, the study from r²SCAN+rVV10's energies, in the same gap, has (+1/0) shallow, under 0.01 eV from the conduction-band bottom by a hydrogen-like model.", "At a charge of +1, it has 9 Sr at 3.12 to 3.61 Å, where As had 9 Sr at 3.11 to 3.47 Å.", "At a charge of −1 the extra electrons spread widely from each of the search's usual starting structures that settled in PBEsol, whose conduction band lies too low. So four distorted starting structures were relaxed again at a k-point where that band lies 0.29 eV higher. None gave a settled structure with those electrons localised in the gap. A DX centre isn't ruled out."], "on_the_method": {"known_error": "Twenty donors' levels were 0.13 eV from measured ones on average, but the eight deeper than 0.1 eV were 0.3 off and the worst 1.2."}}, "run_times": {"this_property": ["Our DFT code, r²SCAN single point, 2 runs (7 atoms): 6 s (75 k-points) and 7 s (243 k-points) on 4 vCPUs (AMD EPYC).", "Our DFT code, r²SCAN single point with band energies, 2 runs (7 atoms, 75 k-points): 6 s (bands at 6 k-points) and 13 s (bands at 39 k-points) on 4 vCPUs (AMD EPYC).", "Our DFT code, HSE06 single point with band energies (7 atoms, 75 k-points, bands at 1 k-point): 24 s on 16 vCPUs (AMD EPYC).", "Our DFT code, r²SCAN single point with band energies (7 atoms, 147 k-points, bands at 4 k-points): 8 s on 4 vCPUs (AMD EPYC).", "Our DFT code, r²SCAN DFPT Γ-point phonons, permittivity and Born charges with their ground state (7 atoms, 72 k-points, further k-points of its own for the field's response): 18 s on 16 vCPUs (AMD EPYC).", "Our DFT code, r²SCAN DFPT Γ-point phonons with their ground state (7 atoms, 392 k-points): 32 s on 16 vCPUs (AMD EPYC).", "pydefect, finite-size charge corrections, 11 runs: 2 to 4 s each on 4 vCPUs (AMD EPYC), summing to 27 s.", "Its runs, timed or not, include those on the perfect crystal, and the semilocal search for the defect's structures."]}}